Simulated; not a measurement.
{"material": "amorphous SiO₂/largely crystalline HfO₂ with an oxide layer of Pr, at 3.6×10¹⁴ cations/cm²", "family": "thinner and thicker dipole layers between amorphous silica and largely crystalline hafnia", "design": {"dopant": "Pr", "codopant": null, "share": 50, "cations": 4}, "added_cations_1e14_per_cm2": {"Pr": 3.63}, "method": "Learned potentials made this structure. NEP89 quenched the two films, and PET-MAD relaxed them, and then, with every mass set to 25 u, melted the middle of the stack at 5000 K, held it at 3200 K for 4.5 ps, cooled it to 1400 K in 9 ps and then to 100 K, and relaxed it. r²SCAN in our DFT code at 500 eV (PAW, Γ point, dipole correction) then relaxed it for up to 12 steps, towards 0.12 eV/Å. Atoms tagged 0 stayed where the potentials put them, and those tagged 2 moved as one body. The undoped stacks' and crystalline oxides' values were calculated beforehand in our DFT code, with the same PAW files. A threshold shift is the vacuum step of a blank, which is the same stack with a layer of HfO₂, less this stack's. The learned potential is poor for open 4f shells, so it melted La in place of Pr, and only the DFT relaxation tells the two apart. There Pr is trivalent, with its 4f electrons held in the core, so their levels are left out of the gap. The blank's layer has as many cations as this one. What HSE06 adds to the blank is taken from a blank with eight. No cell was tested for whether bonds still join the silica to the hafnia.", "check_against_measurements": "At this dose the method failed its check. With La, Al and Y, mean shifts from the blank were 0.165 V off, where predicting no shift gives 0.166, though the three came out in the measured order. From the stack with no layer, which wasn't the check's zero, they were 0.05 V off. The measured values were interpolated or scaled from other doses, and the other elements and quantities are unchecked at this one. No measured shift was compared for Pr.", "limits": "There is no silicon channel, gate metal or fixed charge, and the layer was put at the interface by hand. The potentials have no explicit long-range electrostatics. PET-MAD's energies favour large dipoles more than r²SCAN's do, so it probably exaggerates differences between layers. The slab's free faces can set its gap. The melt's height is fixed by an assumed volume for each oxide, which the added thickness mostly repeats.", "note": "This is one small glass. Its step scatters from glass to glass by 0.6 to 1.2 V, depending on the layer, so only the mean of many is a prediction. A state's shares are as our DFT code divides it among the atoms, and another division would give other shares.", "caution": "Some of these results are doubtful; see the notes after them.", "zero_of_the_shifts": "The blank only adds HfO₂ to HfO₂, which should shift nothing, yet its vacuum step lies 0.21 ± 0.05 V from that of the stack with no layer, for an unknown cause. So the zero of these shifts is unsure by about that much, and those from the blank were mostly more negative than the measured ones.", "threshold_shift_of_all_cells_V": {"mean": -0.309, "standard_error": 0.072, "cells": 127, "mean_from_the_stack_with_no_layer": -0.095}, "r2SCAN": {"vacuum_step_hafnia_less_silica_eV": -0.293, "slab_gap_eV": 4.309, "highest_filled_state_shares": {"Si": 0.01, "O": 0.93, "Hf": 0.04, "Pr": 0.02}, "lowest_empty_state_shares": {"Si": 0.13, "O": 0.62, "Hf": 0.09, "Pr": 0.16}, "threshold_shift_V": -1.251, "largest_force_left_eV_per_angstrom": 0.136, "dopants": {"Pr": {"effective_coordination_number": 5.02, "oxygen_bond_angstrom": 2.374, "share_of_its_oxygens_on_Si": 0.5, "share_of_its_oxygens_on_Hf": 0.67}}, "Si_O_Si_bridges": 42, "oxygens_on_one_Si": 12, "O_O_bonds": 0}, "structure_from_the_learned_potentials": {"cell_angstrom": [10.5, 10.5, 28.0], "elements": "Si O Si Si Si O O O O Si O O Si O O O O O Si O O Si O O Si Si O Si O Si O O O O Si O O Si O Si O O O Si Si O Si Si Si O Si O O O Si O O O O O O O O Si O O O O O Si O O O Hf Hf Hf Hf Hf Hf O Hf O Hf O O O O O Hf Hf O O O O Hf O O O Hf O O O O O Hf O O O O Hf Hf Hf Hf O O O O O O O O Hf O Hf O O O Hf O O O O Hf O O O O Hf O Hf O O Hf O Pr Pr O Pr O Pr O O O O", "tags": "1111011000111011111000110010011000100100011110010011110001100100001101111212212111112121222112222111121212112122121122111121122111221122222212221111111111", "positions_angstrom": [[8.994, 8.538, 11.974], [8.679, 8.091, 10.444], [6.922, 6.96, 13.802], [2.138, 7.016, 9.422], [8.864, 7.868, 6.362], [9.31, 10.116, 11.957], [1.182, 5.69, 9.553], [5.533, 2.681, 6.699], [7.373, 4.471, 6.059], [2.384, 2.802, 8.915], [2.018, 9.666, 12.612], [9.424, 4.271, 10.279], [5.034, 5.96, 11.719], [10.433, 10.126, 8.59], [4.185, 9.708, 10.117], [8.87, 1.216, 9.856], [10.418, 7.863, 12.39], [3.1, 1.585, 9.749], [7.698, 7.491, 9.328], [9.747, 3.645, 5.411], [7.304, 3.575, 8.504], [9.928, 2.061, 5.791], [4.837, 7.616, 11.596], [8.052, 6.161, 14.636], [4.35, 5.27, 8.819], [6.373, 3.944, 7.21], [2.071, 7.717, 10.863], [0.784, 9.171, 7.578], [3.167, 4.187, 8.7], [3.305, 2.461, 14.978], [10.126, 2.048, 12.156], [6.188, 0.344, 5.681], [8.029, 0.079, 7.526], [1.421, 7.861, 8.264], [0.532, 4.503, 10.426], [2.064, 2.247, 7.452], [4.922, 0.519, 8.033], [6.098, 0.758, 11.867], [10.311, 8.581, 6.441], [8.949, 4.845, 6.192], [3.718, 6.763, 8.899], [0.846, 4.689, 11.982], [7.83, 8.111, 13.0], [8.458, 4.606, 9.024], [4.471, 0.704, 9.558], [1.906, 10.106, 6.895], [2.13, 1.106, 6.318], [8.974, 1.136, 11.506], [5.07, 1.144, 6.533], [5.334, 5.141, 7.551], [5.41, 8.752, 10.621], [3.563, 8.877, 16.725], [5.517, 1.481, 10.498], [7.656, 5.902, 9.499], [7.746, 10.481, 5.92], [3.649, 1.097, 5.735], [9.071, 6.394, 5.687], [5.146, 5.193, 10.255], [3.763, 5.392, 12.434], [9.815, 1.931, 7.42], [0.899, 1.515, 5.32], [7.51, 1.532, 12.149], [9.45, 4.824, 7.749], [9.256, 0.728, 8.359], [8.181, 7.773, 7.847], [7.981, 8.925, 5.481], [5.701, 7.66, 14.644], [6.407, 5.878, 12.618], [8.751, 1.072, 5.203], [1.526, 8.147, 12.347], [6.203, 8.074, 9.402], [1.159, 3.082, 9.914], [1.902, 9.016, 18.878], [7.052, 9.114, 22.368], [5.315, 7.612, 17.239], [8.802, 6.53, 21.269], [5.3, 1.278, 21.266], [3.533, 5.112, 18.681], [5.3, 6.528, 21.27], [6.924, 8.766, 16.943], [6.883, 5.0, 18.634], [1.963, 3.84, 18.78], [8.792, 2.043, 17.037], [0.449, 4.974, 14.582], [1.799, 10.409, 22.737], [10.203, 3.372, 17.744], [0.055, 5.122, 20.79], [1.837, 6.384, 19.164], [0.051, 9.117, 22.368], [1.8, 6.528, 21.273], [0.048, 10.371, 20.784], [1.744, 1.002, 19.18], [0.396, 6.21, 17.099], [3.549, 10.366, 20.782], [0.051, 3.865, 22.37], [7.052, 2.392, 20.978], [1.798, 2.715, 22.794], [5.252, 6.329, 19.14], [2.041, 5.174, 13.507], [3.525, 1.257, 17.366], [6.734, 6.142, 17.072], [8.802, 7.966, 22.796], [0.08, 0.922, 17.078], [5.3, 10.407, 22.739], [7.123, 10.027, 18.598], [0.052, 7.647, 20.978], [6.473, 9.741, 11.344], [5.013, 3.82, 18.414], [8.799, 10.408, 22.743], [3.586, 10.216, 18.655], [8.802, 1.279, 21.268], [3.551, 9.115, 22.367], [0.01, 10.04, 18.598], [1.801, 7.968, 22.797], [7.036, 0.867, 17.027], [5.375, 1.008, 19.116], [7.053, 10.365, 20.783], [3.55, 7.641, 20.981], [5.231, 8.974, 18.782], [8.838, 8.903, 18.708], [2.197, 7.285, 13.555], [5.474, 2.162, 17.337], [0.05, 2.399, 20.976], [1.568, 2.26, 17.57], [8.781, 5.845, 18.98], [7.052, 7.641, 20.979], [8.798, 5.157, 22.74], [1.868, 7.647, 17.416], [7.334, 3.322, 17.692], [0.306, 8.79, 16.897], [5.301, 2.715, 22.793], [3.547, 5.114, 20.787], [0.185, 5.051, 18.662], [2.87, 3.258, 13.584], [7.048, 5.115, 20.785], [3.55, 2.392, 20.979], [5.299, 5.156, 22.742], [3.55, 3.863, 22.37], [8.802, 2.716, 22.796], [1.798, 1.28, 21.265], [4.85, 2.55, 15.458], [5.301, 7.966, 22.793], [7.051, 3.863, 22.368], [1.801, 5.158, 22.749], [1.915, 1.461, 12.356], [8.837, 7.391, 16.664], [8.796, 0.951, 19.061], [3.915, 9.378, 14.266], [4.971, 0.593, 12.977], [9.138, 4.141, 13.722], [3.532, 6.32, 17.077], [2.763, 0.965, 14.562], [8.814, 2.588, 15.197], [2.366, 3.239, 16.048]]}, "structure_after_r2SCAN": {"cell_angstrom": [10.5, 10.5, 28.0], "elements": "Si O Si Si Si O O O O Si O O Si O O O O O Si O O Si O O Si Si O Si O Si O O O O Si O O Si O Si O O O Si Si O Si Si Si O Si O O O Si O O O O O O O O Si O O O O O Si O O O Hf Hf Hf Hf Hf Hf O Hf O Hf O O O O O Hf Hf O O O O Hf O O O Hf O O O O O Hf O O O O Hf Hf Hf Hf O O O O O O O O Hf O Hf O O O Hf O O O O Hf O O O O Hf O Hf O O Hf O Pr Pr O Pr O Pr O O O O", "tags": "1111011000111011111000110010011000100100011110010011110001100100001101111212212111112121222112222111121212112122121122111121122111221122222212221111111111", "positions_angstrom": [[9.036, 8.546, 11.897], [8.673, 8.086, 10.388], [7.075, 6.967, 13.618], [2.122, 6.957, 9.392], [8.864, 7.868, 6.362], [9.464, 10.11, 11.838], [1.151, 5.641, 9.434], [5.533, 2.681, 6.699], [7.373, 4.471, 6.059], [2.384, 2.802, 8.915], [2.005, 9.416, 12.595], [9.442, 4.3, 10.306], [5.066, 5.954, 11.751], [10.433, 10.126, 8.59], [4.153, 9.684, 10.082], [8.832, 1.235, 9.819], [10.368, 7.745, 12.346], [3.071, 1.553, 9.737], [7.674, 7.459, 9.309], [9.747, 3.645, 5.411], [7.304, 3.575, 8.504], [9.928, 2.061, 5.791], [4.813, 7.631, 11.606], [8.284, 6.174, 14.311], [4.35, 5.27, 8.819], [6.373, 3.944, 7.21], [2.064, 7.535, 10.878], [0.784, 9.171, 7.578], [3.167, 4.187, 8.7], [3.603, 2.313, 14.407], [10.116, 2.077, 12.029], [6.188, 0.344, 5.681], [8.029, 0.079, 7.526], [1.421, 7.861, 8.264], [0.581, 4.488, 10.412], [2.064, 2.247, 7.452], [4.922, 0.519, 8.033], [6.134, 0.694, 11.777], [10.311, 8.581, 6.441], [8.949, 4.845, 6.192], [3.718, 6.763, 8.899], [1.016, 4.697, 11.916], [7.828, 8.264, 12.918], [8.473, 4.593, 9.033], [4.452, 0.692, 9.552], [1.906, 10.106, 6.895], [2.13, 1.106, 6.318], [8.981, 1.114, 11.451], [5.07, 1.144, 6.533], [5.334, 5.141, 7.551], [5.384, 8.716, 10.556], [3.785, 8.836, 16.292], [5.51, 1.476, 10.467], [7.644, 5.875, 9.487], [7.746, 10.481, 5.92], [3.649, 1.097, 5.735], [9.071, 6.394, 5.687], [5.071, 5.18, 10.29], [3.977, 5.391, 12.714], [9.815, 1.931, 7.42], [0.899, 1.515, 5.32], [7.53, 1.457, 12.098], [9.45, 4.824, 7.749], [9.256, 0.728, 8.359], [8.181, 7.773, 7.847], [7.981, 8.925, 5.481], [5.8, 7.522, 14.482], [6.575, 5.946, 12.396], [8.751, 1.072, 5.203], [1.49, 7.892, 12.37], [6.151, 7.97, 9.363], [1.113, 3.047, 9.847], [2.17, 8.934, 18.413], [7.335, 9.002, 21.841], [5.614, 7.49, 16.723], [9.085, 6.418, 20.742], [5.582, 1.166, 20.74], [3.825, 5.02, 18.162], [5.583, 6.415, 20.744], [7.242, 8.634, 16.489], [7.148, 4.861, 18.135], [2.283, 3.722, 18.147], [9.068, 1.917, 16.52], [0.461, 4.624, 14.421], [2.082, 10.297, 22.211], [10.508, 3.243, 17.184], [0.338, 5.009, 20.263], [2.128, 6.265, 18.661], [0.334, 9.004, 21.842], [2.083, 6.416, 20.747], [0.33, 10.258, 20.258], [1.987, 0.949, 18.601], [0.73, 6.084, 16.615], [3.831, 10.254, 20.256], [0.334, 3.752, 21.844], [7.334, 2.279, 20.452], [2.081, 2.603, 22.268], [5.53, 6.219, 18.631], [2.188, 4.836, 13.64], [3.806, 1.228, 16.844], [6.995, 6.004, 16.592], [9.085, 7.853, 22.269], [0.373, 0.82, 16.496], [5.583, 10.294, 22.213], [7.39, 9.919, 18.093], [0.334, 7.535, 20.452], [6.512, 9.725, 11.141], [5.293, 3.731, 17.848], [9.081, 10.295, 22.217], [3.858, 10.142, 18.128], [9.085, 1.167, 20.742], [3.834, 9.002, 21.84], [0.293, 9.971, 18.08], [2.083, 7.856, 22.27], [7.305, 0.736, 16.514], [5.647, 0.923, 18.58], [7.335, 10.252, 20.256], [3.833, 7.528, 20.455], [5.491, 8.896, 18.258], [9.132, 8.811, 18.26], [2.106, 7.011, 13.578], [5.782, 2.067, 16.802], [0.333, 2.286, 20.449], [1.874, 2.153, 16.93], [9.075, 5.725, 18.419], [7.334, 7.529, 20.453], [9.08, 5.044, 22.214], [2.131, 7.558, 16.959], [7.622, 3.187, 17.217], [0.571, 8.688, 16.426], [5.584, 2.602, 22.266], [3.83, 5.002, 20.26], [0.49, 4.894, 18.139], [3.068, 2.947, 12.956], [7.331, 5.003, 20.258], [3.832, 2.279, 20.453], [5.581, 5.044, 22.216], [3.832, 3.751, 21.844], [9.085, 2.603, 22.27], [2.081, 1.168, 20.738], [5.133, 2.433, 14.905], [5.584, 7.854, 22.267], [7.334, 3.75, 21.842], [2.083, 5.046, 22.223], [1.768, 1.195, 12.205], [9.142, 7.24, 16.355], [9.09, 0.856, 18.532], [3.966, 9.192, 13.973], [5.044, 0.426, 12.884], [9.164, 4.124, 13.325], [3.792, 6.242, 16.564], [2.824, 0.869, 14.335], [8.893, 2.452, 14.703], [2.696, 3.346, 15.354]]}, "notes_on_the_results": {"known_limit": "Where our DFT code holds a lanthanide's 4f shell in the core, it uses pslibrary's PAW files with an added f projector. That projector was set by agreement with VASP, so a repeat in VASP isn't wholly independent. "}, "run_times": ["melt and quench of 2 cells with the learned potential PET-MAD, 64 runs (154 atoms): 2,975 to 7,373 s each on 4 vCPUs (AMD EPYC, Intel Xeon).", "r²SCAN relaxation in our DFT code, 128 runs (154 atoms): 126 to 710 s each on 16 vCPUs (AMD EPYC, Intel Xeon).", "HSE06 single point in our DFT code, 4 runs (154 atoms): 412 to 942 s each on 16 vCPUs (AMD EPYC, Intel Xeon)."]}